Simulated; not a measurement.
{"formula": "ScZrIrCu", "space_group": "F-43m", "property": "Bader charges", "method": {"name": "r²SCAN, with Bader's analysis of the density", "program": "our DFT code", "known_error": "In our tests on over 100 crystals, our DFT code's and VASP's mean charges of an element differed by 0.01 e in the median, and by about 0.3 e at most, in perchlorates, where our DFT code's match a calculation with all the electrons."}, "notes": ["A Bader charge is not an oxidation state: in a salt it's usually smaller, and in an alloy it also counts how the atoms share the space.", "Our own script averages the atoms' charges, and gives any maximum of the density on a bond between two like atoms of a non-metal or metalloid to those atoms.", "Electrons between the atoms, as in an electride, count as an atom's unless the density has a maximum there.", "The values leave out spin–orbit coupling."], "values": {"mean_charges_e": {"Sc": 1.59, "Zr": 1.58, "Ir": -2.36, "Cu": -0.82}, "mean_basin_volumes_Å3": {"Sc": 10.3, "Zr": 13.8, "Ir": 27.6, "Cu": 17.1}}, "structure": {"cell": {"a": 6.505}, "sites": [["Sc", "4a", 0, 0, 0], ["Zr", "4b", 0.5, 0.5, 0.5], ["Ir", "4c", 0.25, 0.25, 0.25], ["Cu", "4d", 0.75, 0.75, 0.75]], "relaxed_in": "r²SCAN", "starting_structure": "a calculated one from the Alexandria database"}, "ground_state": {"method": "r²SCAN", "program": "our DFT code", "energy_above_hull_meV_per_atom": 31, "magnetic_order": "none"}, "run_times": {"this_property": ["Our DFT code, r²SCAN single point with Bader charges (4 atoms, 15×15×15 k-mesh): 14 s on 4 vCPUs (AMD EPYC)."]}}